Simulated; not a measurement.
{"material": "amorphous SiO₂/largely crystalline HfO₂ with an oxide layer of Nb, at 3.6×10¹⁴ cations/cm²", "family": "thinner and thicker dipole layers between amorphous silica and largely crystalline hafnia", "design": {"dopant": "Nb", "codopant": null, "share": 50, "cations": 4}, "added_cations_1e14_per_cm2": {"Nb": 3.63}, "method": "Learned potentials made this structure. NEP89 quenched the two films, and PET-MAD relaxed them, and then, with every mass set to 25 u, melted the middle of the stack at 5000 K, held it at 3200 K for 4.5 ps, cooled it to 1400 K in 9 ps and then to 100 K, and relaxed it. r²SCAN at 500 eV (PAW, Γ point, dipole correction) then relaxed it for up to 12 steps, towards 0.12 eV/Å. Atoms tagged 0 stayed where the potentials put them, and those tagged 2 moved as one body. The undoped stacks' and crystalline oxides' values were calculated beforehand in the DFT code, with the same PAW files. A threshold shift is the vacuum step of a blank, which is the same stack with a layer of HfO₂, less this stack's. The blank's layer has as many cations as this one. What HSE06 adds to the blank is taken from a blank with eight. No cell was tested for whether bonds still join the silica to the hafnia.", "check_against_measurements": "At this dose the method failed its check. With La, Al and Y, mean shifts from the blank were 0.165 V off, where predicting no shift gives 0.166, though the three came out in the measured order. From the stack with no layer, which wasn't the check's zero, they were 0.05 V off. The measured values were interpolated or scaled from other doses, and the other elements and quantities are unchecked at this one. No measured shift was compared for Nb.", "limits": "There is no silicon channel, gate metal or fixed charge, and the layer was put at the interface by hand. The potentials have no explicit long-range electrostatics. PET-MAD's energies favour large dipoles more than r²SCAN's do, so it probably exaggerates differences between layers. The slab's free faces can set its gap. The melt's height is fixed by an assumed volume for each oxide, which the added thickness mostly repeats.", "note": "This is one small glass. Its step scatters from glass to glass by 0.6 to 1.2 V, depending on the layer, so only the mean of many is a prediction. A state's shares are as the DFT code divides it among the atoms, and another division would give other shares.", "zero_of_the_shifts": "The blank only adds HfO₂ to HfO₂, which should shift nothing, yet its vacuum step lies 0.21 ± 0.05 V from that of the stack with no layer, for an unknown cause. So the zero of these shifts is unsure by about that much, and those from the blank were mostly more negative than the measured ones.", "threshold_shift_of_all_cells_V": {"mean": -0.245, "standard_error": 0.067, "cells": 128, "mean_from_the_stack_with_no_layer": -0.032}, "r2SCAN": {"vacuum_step_hafnia_less_silica_eV": -0.895, "slab_gap_eV": 3.41, "highest_filled_state_shares": {"O": 0.95, "Si": 0.0, "Hf": 0.05, "Nb": 0.0}, "lowest_empty_state_shares": {"O": 0.34, "Si": 0.0, "Hf": 0.08, "Nb": 0.58}, "threshold_shift_V": 0.203, "largest_force_left_eV_per_angstrom": 0.079, "dopants": {"Nb": {"effective_coordination_number": 4.41, "oxygen_bond_angstrom": 1.904, "share_of_its_oxygens_on_Si": 0.16, "share_of_its_oxygens_on_Hf": 0.95}}, "Si_O_Si_bridges": 45, "oxygens_on_one_Si": 6, "O_O_bonds": 0}, "structure_from_the_learned_potentials": {"cell_angstrom": [10.5, 10.5, 28.0], "elements": "O Si O O Si O O O O O O O Si Si O O Si Si O O Si O O O O O O Si Si O Si Si O Si Si Si O Si O O O Si Si O O O O O Si Si O O Si Si O O O O O O Si O O O O Si O O O O Si O O O O Hf O O Hf O O O O O O O Hf O O O O O O Hf O O O O Hf O O O Hf Hf O O Hf Hf O O O O O O O O Hf O Hf O Hf Hf O Hf O Hf O Hf O Hf Hf O Hf O O Hf O Hf Hf O O Hf O Hf O Nb O O Nb O O Nb Nb O O O O O", "tags": "11101010001001110000010010011111101100010101111100010010000101001011001012222211221111222121212211221211112221111112122212222121211121212221121111111111111111", "positions_angstrom": [[3.33, 4.493, 10.347], [1.877, 7.829, 11.839], [10.157, 1.838, 10.952], [10.174, 3.996, 5.148], [6.675, 2.013, 13.33], [6.128, 1.006, 5.626], [5.846, 1.442, 10.23], [4.032, 7.667, 8.25], [0.287, 7.834, 7.464], [8.171, 8.088, 7.814], [4.103, 0.613, 12.038], [9.475, 1.37, 5.54], [5.433, 10.312, 6.52], [3.01, 3.4, 9.174], [9.821, 8.45, 9.782], [8.883, 10.094, 11.54], [9.619, 8.668, 8.214], [2.504, 10.096, 6.782], [2.319, 4.42, 5.527], [2.261, 8.677, 5.98], [0.765, 8.012, 5.92], [6.828, 6.961, 9.886], [1.303, 0.606, 6.409], [10.314, 9.224, 5.309], [8.367, 7.52, 11.869], [5.412, 8.695, 6.203], [7.575, 3.194, 5.45], [2.512, 4.813, 11.708], [4.378, 0.832, 10.478], [3.574, 1.913, 9.545], [6.8, 7.149, 11.511], [8.698, 1.119, 11.024], [9.944, 4.251, 9.846], [4.936, 7.294, 6.945], [5.308, 4.687, 13.029], [0.45, 3.156, 10.483], [6.409, 2.52, 7.753], [6.594, 1.3, 8.814], [6.242, 6.45, 7.392], [1.436, 3.003, 9.19], [8.523, 5.543, 8.372], [9.466, 8.602, 11.354], [10.264, 0.127, 6.193], [8.097, 1.198, 9.499], [1.325, 3.696, 11.756], [2.899, 8.445, 12.968], [6.178, 5.774, 12.197], [5.877, 8.373, 12.047], [9.132, 2.937, 5.857], [0.816, 5.0, 5.78], [6.099, 10.469, 8.003], [2.458, 8.14, 10.369], [6.217, 2.586, 6.127], [9.75, 4.507, 8.246], [1.764, 6.222, 11.868], [9.269, 3.171, 7.461], [0.504, 5.069, 7.379], [4.152, 6.164, 6.069], [0.719, 6.55, 5.216], [4.434, 9.788, 9.943], [3.755, 4.588, 6.3], [3.677, 4.857, 12.852], [2.544, 9.824, 8.374], [3.454, 4.271, 7.863], [0.392, 8.422, 12.114], [7.463, 6.754, 8.385], [5.717, 3.156, 12.67], [7.85, 1.8, 12.246], [3.888, 0.28, 6.38], [4.923, 3.544, 5.801], [3.397, 8.784, 9.244], [9.679, 10.195, 7.656], [9.232, 7.771, 19.198], [2.754, 2.462, 20.832], [0.029, 2.454, 21.026], [4.159, 7.703, 21.322], [2.787, 0.705, 22.783], [8.038, 0.706, 22.783], [10.328, 0.664, 17.307], [4.609, 1.117, 16.565], [0.022, 5.95, 21.031], [8.033, 4.204, 22.797], [1.186, 4.418, 15.826], [3.868, 0.645, 19.131], [3.107, 2.858, 14.345], [1.709, 7.497, 18.628], [9.406, 4.2, 21.322], [2.783, 4.202, 22.792], [0.348, 0.699, 22.841], [4.861, 8.172, 14.886], [2.746, 5.948, 20.835], [6.792, 6.022, 16.919], [7.996, 5.948, 20.836], [8.165, 2.46, 18.491], [8.005, 2.464, 20.836], [0.029, 9.448, 21.023], [3.283, 10.336, 14.576], [6.714, 7.784, 18.671], [1.496, 2.453, 22.414], [8.035, 7.701, 22.787], [8.075, 5.28, 14.384], [5.594, 7.708, 22.852], [5.4, 7.695, 16.989], [7.734, 9.575, 18.638], [10.38, 2.565, 17.98], [8.465, 1.302, 16.698], [4.159, 4.204, 21.321], [6.747, 2.456, 22.419], [5.275, 9.453, 21.03], [6.543, 9.416, 16.72], [9.166, 0.664, 19.168], [8.658, 3.892, 16.729], [3.976, 5.96, 16.944], [8.817, 4.327, 19.183], [7.025, 2.588, 14.831], [0.344, 7.702, 22.846], [3.025, 5.886, 18.746], [5.598, 0.704, 22.844], [9.41, 7.699, 21.319], [5.592, 4.204, 22.85], [0.137, 7.998, 17.558], [4.164, 0.706, 21.318], [2.783, 7.701, 22.789], [6.742, 5.954, 22.422], [5.28, 2.457, 21.029], [6.568, 0.879, 16.225], [5.272, 5.956, 21.035], [2.911, 9.345, 18.753], [2.753, 9.452, 20.833], [8.069, 6.185, 18.632], [3.247, 4.683, 15.419], [1.091, 9.915, 18.233], [1.495, 9.449, 22.414], [1.23, 1.188, 15.963], [8.005, 9.452, 20.834], [4.584, 2.42, 18.318], [0.341, 4.2, 22.848], [9.416, 0.701, 21.316], [6.745, 9.453, 22.416], [6.647, 0.816, 18.512], [1.324, 4.838, 18.556], [1.491, 5.948, 22.418], [9.209, 9.387, 17.194], [4.797, 9.576, 13.186], [3.569, 8.783, 16.9], [2.989, 1.488, 15.505], [5.308, 4.816, 14.687], [9.712, 6.186, 17.286], [7.227, 4.51, 15.646], [1.095, 8.513, 15.827], [4.162, 7.666, 19.144], [2.8, 8.276, 15.085], [0.098, 4.353, 17.275], [6.356, 3.025, 17.523], [4.173, 4.21, 19.218], [6.124, 0.541, 13.946], [2.57, 6.491, 14.796], [3.323, 3.15, 16.889]]}, "structure_after_r2SCAN": {"cell_angstrom": [10.5, 10.5, 28.0], "elements": "O Si O O Si O O O O O O O Si Si O O Si Si O O Si O O O O O O Si Si O Si Si O Si Si Si O Si O O O Si Si O O O O O Si Si O O Si Si O O O O O O Si O O O O Si O O O O Si O O O O Hf O O Hf O O O O O O O Hf O O O O O O Hf O O O O Hf O O O Hf Hf O O Hf Hf O O O O O O O O Hf O Hf O Hf Hf O Hf O Hf O Hf O Hf Hf O Hf O O Hf O Hf Hf O O Hf O Hf O Nb O O Nb O O Nb Nb O O O O O", "tags": "11101010001001110000010010011111101100010101111100010010000101001011001012222211221111222121212211221211112221111112122212222121211121212221121111111111111111", "positions_angstrom": [[3.331, 4.504, 10.329], [1.896, 7.855, 11.804], [10.211, 1.826, 10.901], [10.174, 3.996, 5.148], [6.724, 2.134, 13.197], [6.128, 1.006, 5.626], [5.864, 1.42, 10.235], [4.032, 7.667, 8.25], [0.287, 7.834, 7.464], [8.171, 8.088, 7.814], [4.07, 0.698, 11.993], [9.475, 1.37, 5.54], [5.433, 10.312, 6.52], [3.024, 3.407, 9.161], [9.843, 8.471, 9.778], [8.904, 10.132, 11.522], [9.619, 8.668, 8.214], [2.504, 10.096, 6.782], [2.319, 4.42, 5.527], [2.261, 8.677, 5.98], [0.765, 8.012, 5.92], [6.848, 7.004, 9.867], [1.303, 0.606, 6.409], [10.314, 9.224, 5.309], [8.414, 7.556, 11.858], [5.412, 8.695, 6.203], [7.575, 3.194, 5.45], [2.51, 4.854, 11.678], [4.371, 0.851, 10.441], [3.628, 1.929, 9.465], [6.852, 7.235, 11.476], [8.741, 1.142, 10.965], [9.972, 4.257, 9.84], [4.936, 7.294, 6.945], [5.337, 4.779, 12.931], [0.481, 3.164, 10.472], [6.409, 2.52, 7.753], [6.594, 1.3, 8.814], [6.242, 6.45, 7.392], [1.461, 2.99, 9.187], [8.523, 5.543, 8.372], [9.503, 8.644, 11.346], [10.264, 0.127, 6.193], [8.113, 1.201, 9.456], [1.345, 3.714, 11.748], [2.96, 8.515, 12.863], [6.194, 5.883, 12.14], [5.967, 8.496, 11.963], [9.132, 2.937, 5.857], [0.816, 5.0, 5.78], [6.099, 10.469, 8.003], [2.441, 8.11, 10.316], [6.217, 2.586, 6.127], [9.75, 4.507, 8.246], [1.742, 6.249, 11.846], [9.269, 3.171, 7.461], [0.504, 5.069, 7.379], [4.152, 6.164, 6.069], [0.719, 6.55, 5.216], [4.423, 9.79, 9.95], [3.755, 4.588, 6.3], [3.712, 4.981, 12.784], [2.544, 9.824, 8.374], [3.454, 4.271, 7.863], [0.429, 8.479, 12.103], [7.463, 6.754, 8.385], [5.754, 3.264, 12.533], [7.912, 1.903, 12.142], [3.888, 0.28, 6.38], [4.923, 3.544, 5.801], [3.397, 8.785, 9.235], [9.679, 10.195, 7.656], [9.359, 7.969, 19.011], [2.892, 2.674, 20.636], [0.166, 2.665, 20.831], [4.296, 7.915, 21.126], [2.924, 0.916, 22.587], [8.176, 0.917, 22.588], [10.42, 0.858, 17.097], [4.691, 1.284, 16.419], [0.16, 6.162, 20.836], [8.17, 4.416, 22.602], [1.239, 4.532, 15.569], [3.991, 0.845, 18.954], [3.251, 2.983, 14.18], [1.827, 7.723, 18.483], [9.543, 4.412, 21.127], [2.92, 4.414, 22.597], [0.486, 0.91, 22.646], [4.962, 8.319, 14.747], [2.884, 6.159, 20.639], [6.896, 6.204, 16.743], [8.134, 6.16, 20.641], [8.291, 2.662, 18.316], [8.143, 2.676, 20.641], [0.167, 9.66, 20.828], [3.337, 10.444, 14.451], [6.861, 7.968, 18.495], [1.634, 2.664, 22.219], [8.173, 7.913, 22.592], [8.114, 5.4, 14.189], [5.732, 7.92, 22.656], [5.511, 7.871, 16.852], [7.852, 9.768, 18.463], [10.486, 2.758, 17.786], [8.563, 1.501, 16.523], [4.296, 4.416, 21.126], [6.885, 2.668, 22.224], [5.413, 9.664, 20.835], [6.629, 9.614, 16.586], [9.292, 0.868, 18.977], [8.749, 4.096, 16.57], [4.088, 6.135, 16.769], [8.972, 4.531, 18.995], [7.106, 2.739, 14.672], [0.482, 7.913, 22.651], [3.138, 6.096, 18.564], [5.736, 0.916, 22.649], [9.548, 7.911, 21.124], [5.729, 4.416, 22.655], [0.25, 8.194, 17.405], [4.302, 0.918, 21.123], [2.921, 7.913, 22.594], [6.88, 6.165, 22.227], [5.417, 2.669, 20.834], [6.654, 1.075, 16.094], [5.41, 6.168, 20.84], [3.016, 9.56, 18.57], [2.891, 9.663, 20.638], [8.206, 6.375, 18.431], [3.314, 4.829, 15.281], [1.218, 10.137, 18.022], [1.633, 9.66, 22.219], [1.303, 1.398, 15.749], [8.143, 9.663, 20.639], [4.671, 2.619, 18.148], [0.479, 4.412, 22.653], [9.553, 0.912, 21.121], [6.883, 9.665, 22.221], [6.77, 1.021, 18.35], [1.448, 5.071, 18.297], [1.629, 6.16, 22.223], [9.317, 9.579, 17.02], [4.872, 9.676, 13.101], [3.65, 8.948, 16.73], [3.078, 1.627, 15.335], [5.377, 4.913, 14.579], [9.835, 6.388, 17.085], [7.296, 4.666, 15.487], [1.146, 8.685, 15.638], [4.301, 7.877, 18.933], [2.858, 8.418, 14.967], [0.202, 4.53, 17.052], [6.453, 3.191, 17.32], [4.299, 4.427, 19.026], [6.172, 0.678, 13.818], [2.62, 6.629, 14.688], [3.377, 3.307, 16.732]]}, "run_times": ["melt and quench of 2 cells with the learned potential PET-MAD, 64 runs (158 atoms): 1,985 to 5,702 s each on 4 vCPUs (AMD EPYC, Intel Xeon).", "r²SCAN relaxation, 128 runs (158 atoms): 85 to 743 s each on 16 vCPUs (AMD EPYC, Intel Xeon).", "HSE06 single point, 4 runs (158 atoms): 402 to 542 s each on 16 vCPUs (AMD EPYC)."]}